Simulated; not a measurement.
{"formula": "Rb2Pb(SeO4)2", "space_group": "R-3m", "property": "Seebeck coefficient against doping and temperature", "of": {"carriers": "holes"}, "method": {"name": "Boltzmann equation at a constant relaxation time, on HSE06's bands with spin–orbit coupling, as our own script fitted them to its levels and r²SCAN's", "program": "The DFT code and BoltzTraP2 26.3.1", "known_error": "In our only tests with gaps over 1 eV in r²SCAN, on three oxides and TiCoSb, whose gaps reach 2.2 eV, it fell short of all 14 measured coefficients, typically by a third."}, "notes": ["BoltzTraP2 interpolated the bands from 121 k-points that symmetry leaves distinct, and misses further points near the edges by about 1 meV.", "Each mass is that of one parabolic band with as many holes and the same conductivity or Seebeck coefficient.", "The values without an axis are for grains of all orientations side by side.", "While one sign of carrier conducts, the coefficient depends on how the relaxation time changes with energy, and not on its length. The second set of values has scattering in proportion to the density of states, which in doped crystals missed measurements by more, nearly always falling short, and sometimes had the wrong sign.", "Doping only moves the Fermi level in the static crystal's bands, which is crude at 10²¹ per cm³. Phonon drag and polarons are left out, and whether the crystal can be so doped or so heated isn't calculated.", "The remaining notes are on the crystal's structure and ground state.", "The gap in r²SCAN is typically 20 to 30% too narrow, by our tests.", "With spin–orbit coupling a gap in r²SCAN is usually too narrow, so it needn't be nearer the real one than the gap without."], "caution": "Some of these results are doubtful; see the notes after them.", "structure": {"cell": {"a": 5.783, "c": 21.987}, "sites": [["Rb", "6c", 0, 0, 0.1988], ["Pb", "3a", 0, 0, 0], ["Se", "6c", 0, 0, 0.3975], ["O", "6c", 0, 0, 0.3232], ["O", "18h", 0.1556, 0.8444, 0.5771]], "relaxed_in": "r²SCAN", "starting_structure": "a calculated one from the Materials Cloud three-dimensional crystals database, as copied in the data set Massive Atomic Diversity"}, "values": {"net_doping_per_cm3": [1e+18, 1e+19, 1e+20, 1e+21], "seebeck_coefficient_microvolt_per_K": {"300 K": [717, 519, 321, 128], "600 K": [768, 570, 371, 171], "900 K": [789, 590, 392, 189]}, "seebeck_coefficient_with_scattering_by_density_of_states_microvolt_per_K": {"300 K": [706, 508, 310, 126], "600 K": [786, 588, 390, 198], "900 K": [823, 625, 427, 229]}, "seebeck_coefficient_by_axis_microvolt_per_K": {"a": {"300 K": [716, 518, 320, 127], "600 K": [768, 570, 372, 171], "900 K": [789, 591, 392, 190]}, "c": {"300 K": [732, 534, 336, 138], "600 K": [768, 569, 370, 164], "900 K": [779, 581, 382, 176]}}, "conductivity_over_relaxation_time_1e18_per_ohm_m_s": {"300 K": [0.01, 0.1, 1.0, 9.7], "600 K": [0.0093, 0.093, 0.92, 8.9], "900 K": [0.0085, 0.085, 0.85, 8.1]}, "conductivity_over_relaxation_time_by_axis_1e18_per_ohm_m_s": {"a": {"300 K": [0.015, 0.15, 1.5, 14], "600 K": [0.013, 0.13, 1.3, 13], "900 K": [0.012, 0.12, 1.2, 12]}, "c": {"300 K": [0.0014, 0.014, 0.14, 1.5], "600 K": [0.0013, 0.013, 0.13, 1.3], "900 K": [0.0012, 0.012, 0.12, 1.1]}}, "fermi_level_below_the_valence_band_top_eV": {"300 K": [-0.16, -0.1, -0.04, 0.04], "600 K": [-0.37, -0.25, -0.13, 0.01], "900 K": [-0.58, -0.4, -0.22, -0.02]}, "conductivity_mass_in_electron_masses": {"300 K": [2.8, 2.8, 2.8, 2.9], "600 K": [3.0, 3.0, 3.1, 3.2], "900 K": [3.3, 3.3, 3.3, 3.5]}, "seebeck_mass_in_electron_masses": {"300 K": [5.7, 5.7, 5.6, 4.9], "600 K": [4.2, 4.2, 4.2, 3.7], "900 K": [3.3, 3.3, 3.3, 2.9]}, "highest_power_factor_over_relaxation_time_1e10_W_per_m_K2_s": {"300 K": 17, "600 K": 26, "900 K": 29}, "doping_at_that_power_factor_per_cm3": {"300 K": 6e+20, "600 K": 9e+20, "900 K": 1e+21}, "seebeck_coefficient_at_that_power_factor_microvolt_per_K": {"300 K": 171, "600 K": 184, "900 K": 189}, "gap_of_these_bands_eV": 4.85}, "ground_state": {"method": "r²SCAN", "program": "dft", "energy_above_hull_meV_per_atom": 0, "magnetic_order": "none"}, "notes_on_the_results": {"notes": ["The bands are r²SCAN's, corrected by a fit to HSE06's own levels at 35 k-points. Near the edges the fit misses a point that is left out of it by about 2 meV, on average.", "The bands have a gap of 4.85 eV, against a gap of 3.92 eV in r²SCAN with spin–orbit coupling.", "Within 0.3 eV of their top, the valence bands have maxima at a point near k = (0.32, 0.36, 0.5) (2 valleys). Here k is in the reciprocal axes of the conventional cell. Valleys with a barrier of under 15 meV between them count as one.", "The highest power factor is sought among the dopings of 10¹⁷ to 10²¹ per cm³ that give the coefficient the carriers' own sign, and leave the Fermi level within 0.5 eV of the gap. At 900 K it is still rising at one of those limits."]}, "run_times": {"this_property": ["r²SCAN+SOC single point with band energies, 4 runs (13 atoms, 50 k-points): from 8 s (bands at 6 k-points) to 27 s (bands at 124 k-points) on 16 vCPUs (Intel Xeon), summing to 58 s.", "r²SCAN+SOC single point with band energies (13 atoms, 50 k-points, bands at 3 k-points): 21 s on 4 vCPUs (Intel Xeon).", "Gaussian-process model of a hybrid's correction to the bands, 3 runs: 1 s each on 4 vCPUs (Intel Xeon), summing to 3 s.", "HSE06+SOC single point with band energies, 2 runs (13 atoms, 25 k-points, light settings): 72 s (bands at 12 k-points) and 3.4 min (bands at 18 k-points) on 16 vCPUs (Intel Xeon).", "BoltzTraP2, band interpolation and Boltzmann transport (13 atoms, 9 bands, 121 irreducible k-points): 5 s on 4 vCPUs (Intel Xeon).", "BoltzTraP2, band interpolation and search for valleys (13 atoms, 9 bands, 121 irreducible k-points): 3 s on 4 vCPUs (AMD EPYC).", "Together these used 91 vCPU-minutes."]}}